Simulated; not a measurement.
{"material": "amorphous SiO₂/largely crystalline HfO₂ with an oxide layer of 75% Tl and 25% Sc", "family": "dipole layers between amorphous silica and largely crystalline hafnia", "design": {"dopant": "Sc", "codopant": "Tl", "share": 75}, "added_cations_1e14_per_cm2": {"Sc": 1.81, "Tl": 5.44}, "method": "Learned potentials made this structure. NEP89 quenched the two films, and PET-MAD relaxed them, and then, with every mass set to 25 u, melted the middle of the stack at 5000 K, held it at 3200 K for 4.5 ps, cooled it to 1400 K in 9 ps and then to 100 K, and relaxed it. r²SCAN at 500 eV (PAW, Γ point, dipole correction) then relaxed it for up to 12 steps, towards 0.12 eV/Å. Atoms tagged 0 stayed where the potentials put them, and those tagged 2 moved as one body. The undoped stacks' and crystalline oxides' values were calculated beforehand in the DFT code, with the same PAW files. A threshold shift is the vacuum step of a blank, which is the same stack with a layer of HfO₂, less this stack's.", "check_against_measurements": "This method missed its check: for six elements, differences between mean shifts were 0.32 V off, where 0.25 was allowed and predicting no change gives 0.44. That supports a large change's direction, and not its size. The other quantities are unchecked. Measured with Sc alone, in other stacks: −0.05 V for a whole film of its oxide, with fixed charge taken out (Adachi et al., ECS Transactions 11(4), 157, 2007). No measured shift was compared for Tl.", "limits": "There is no silicon channel, gate metal or fixed charge, and the layer was put at the interface by hand. The potentials have no explicit long-range electrostatics. PET-MAD's energies favour large dipoles more than r²SCAN's do, so it probably exaggerates differences between layers. The slab's free faces can set its gap. The melt's height is fixed by an assumed volume for each oxide, which the added thickness mostly repeats.", "note": "This is one small glass. Its step scatters from glass to glass by 0.6 to 1.2 V, depending on the layer, so only the mean of many is a prediction. A state's shares are as the DFT code divides it among the atoms, and another division would give other shares.", "zero_of_the_shifts": "The blank only adds HfO₂ to HfO₂, which should shift nothing, yet its vacuum step lies 0.26 ± 0.05 V from that of the stack with no layer, for an unknown cause. So the zero of these shifts is unsure by about that much, and those from the blank were mostly more negative than the measured ones.", "threshold_shift_of_all_cells_V": {"mean": -1.043, "standard_error": 0.072, "cells": 125, "mean_from_the_stack_with_no_layer": -0.776}, "r2SCAN": {"vacuum_step_hafnia_less_silica_eV": -1.152, "slab_gap_eV": 3.543, "highest_filled_state_shares": {"O": 0.84, "Si": 0.01, "Hf": 0.02, "Sc": 0.03, "Tl": 0.1}, "lowest_empty_state_shares": {"O": 0.33, "Si": 0.02, "Hf": 0.06, "Sc": 0.02, "Tl": 0.57}, "threshold_shift_V": -0.397, "largest_force_left_eV_per_angstrom": 0.053, "dopants": {"Sc": {"effective_coordination_number": 4.36, "oxygen_bond_angstrom": 2.036, "share_of_its_oxygens_on_Si": 0.5, "share_of_its_oxygens_on_Hf": 0.5}, "Tl": {"effective_coordination_number": 3.73, "oxygen_bond_angstrom": 2.663, "share_of_its_oxygens_on_Si": 0.65, "share_of_its_oxygens_on_Hf": 0.43}}, "Si_O_Si_bridges": 44, "oxygens_on_one_Si": 8, "O_O_bonds": 0}, "structure_from_the_learned_potentials": {"cell_angstrom": [10.5, 10.5, 29.0], "elements": "O O Si O O O O O O O Si O O O Si Si O O Si Si O O Si Si O O Si O Si Si O Si Si Si Si Si O Si Si O Si O Si O O O O O Si O O O O O O Si O O O O O O O Si O O Si O O O O O Hf O O Hf O O O O O Hf Hf Hf O Hf O O O O Hf O O O Hf O O Hf Hf O O O O O O O Hf O O O Hf Hf Hf O O O O O O O O Hf O O O Hf Hf Hf O Hf O Hf O O Hf O O O O Hf Hf Hf O O O Sc Tl Tl Tl O Tl O Sc O O Tl O Tl", "tags": "01011101001011010000100101111100011100000000010100001111011111011111100021121221221111222221221111221121121221112112212122112112122221121122122111111111111111", "positions_angstrom": [[8.918, 8.432, 8.471], [3.521, 10.286, 12.536], [9.775, 1.052, 7.237], [7.451, 10.071, 10.04], [0.108, 7.126, 10.927], [5.566, 0.893, 11.225], [4.837, 8.443, 8.069], [1.41, 5.303, 12.077], [6.283, 1.078, 8.685], [0.777, 1.049, 6.65], [6.642, 7.826, 12.141], [5.702, 6.305, 5.64], [1.089, 9.837, 10.398], [4.887, 6.459, 10.04], [7.134, 6.383, 6.513], [0.319, 0.73, 15.324], [3.78, 4.45, 5.386], [2.109, 9.531, 5.525], [1.842, 8.138, 6.366], [5.511, 2.351, 8.039], [7.269, 8.338, 13.533], [2.535, 3.349, 7.339], [4.111, 5.93, 6.036], [8.084, 3.914, 10.531], [6.579, 3.515, 7.816], [1.572, 1.226, 16.24], [0.659, 0.89, 9.983], [4.068, 4.68, 11.827], [0.352, 8.712, 11.422], [8.384, 8.775, 10.003], [4.159, 5.885, 7.66], [8.142, 3.76, 7.538], [2.794, 3.078, 8.908], [0.683, 2.274, 12.719], [2.515, 4.278, 11.527], [10.35, 5.852, 11.967], [8.94, 2.442, 6.938], [2.239, 0.499, 6.223], [9.228, 8.556, 6.88], [8.087, 7.658, 6.111], [5.133, 6.892, 8.503], [8.111, 5.044, 6.513], [3.501, 2.99, 6.075], [4.367, 2.756, 9.108], [4.866, 2.257, 6.565], [0.114, 1.647, 11.322], [2.849, 6.98, 5.717], [6.579, 4.494, 10.763], [3.508, 9.333, 8.398], [3.264, 0.193, 7.504], [6.653, 6.576, 8.055], [2.259, 8.384, 7.935], [7.562, 7.588, 10.784], [0.861, 8.614, 12.933], [2.209, 2.864, 12.304], [4.531, 10.109, 11.33], [0.204, 7.961, 6.423], [2.356, 4.251, 9.912], [7.777, 2.278, 10.711], [5.96, 6.364, 12.435], [5.451, 8.807, 11.659], [0.879, 1.069, 13.798], [8.663, 4.085, 9.049], [6.836, 1.025, 10.208], [3.763, 9.803, 9.917], [9.18, 4.767, 11.412], [5.372, 5.456, 11.228], [1.907, 1.764, 9.391], [10.334, 3.395, 13.434], [9.102, 10.183, 6.628], [2.8, 1.732, 5.292], [9.939, 0.973, 8.857], [10.346, 8.045, 23.281], [5.04, 10.486, 20.1], [3.48, 2.461, 18.017], [6.845, 2.797, 23.284], [1.62, 5.249, 20.003], [1.598, 4.09, 23.655], [3.345, 1.322, 21.894], [5.042, 7.929, 19.75], [10.344, 9.296, 21.697], [3.346, 2.795, 23.281], [5.125, 1.29, 18.464], [10.414, 9.328, 19.558], [8.71, 7.064, 16.025], [8.643, 6.317, 17.911], [8.596, 1.651, 23.708], [3.345, 6.572, 21.896], [6.847, 6.572, 21.895], [8.594, 9.34, 23.656], [8.596, 5.459, 22.183], [8.565, 10.043, 20.068], [10.346, 6.574, 21.892], [1.594, 1.649, 23.706], [1.801, 1.187, 18.212], [7.264, 7.589, 18.587], [6.751, 2.318, 17.701], [10.294, 3.955, 19.589], [3.346, 8.046, 23.283], [5.095, 1.649, 23.707], [1.653, 0.018, 19.994], [5.569, 7.442, 16.437], [10.345, 1.323, 21.895], [8.778, 2.717, 19.154], [10.038, 7.67, 18.5], [5.096, 6.899, 23.708], [5.136, 6.552, 18.221], [6.845, 9.295, 21.699], [10.345, 4.046, 21.701], [6.635, 10.377, 18.135], [6.732, 9.149, 19.656], [8.321, 0.945, 17.337], [6.847, 8.044, 23.282], [1.605, 8.018, 19.735], [6.843, 5.14, 17.903], [5.091, 4.09, 23.656], [8.592, 4.092, 23.657], [3.314, 7.738, 17.965], [6.846, 1.322, 21.896], [5.232, 2.722, 19.827], [8.598, 6.899, 23.708], [5.095, 0.209, 22.183], [10.398, 5.094, 17.914], [9.514, 1.622, 15.814], [3.345, 4.046, 21.698], [3.396, 3.948, 19.498], [6.974, 3.79, 19.386], [1.594, 0.21, 22.18], [5.101, 5.212, 19.964], [5.095, 5.46, 22.183], [5.095, 9.34, 23.656], [8.594, 0.211, 22.182], [6.845, 4.044, 21.7], [3.456, 10.429, 18.054], [3.343, 9.052, 19.581], [1.594, 9.34, 23.654], [10.269, 0.301, 18.142], [8.586, 5.226, 19.978], [3.346, 9.294, 21.698], [10.346, 2.796, 23.284], [1.565, 6.591, 18.224], [1.595, 5.46, 22.183], [1.594, 6.899, 23.708], [1.417, 2.769, 19.381], [7.671, 10.171, 15.91], [7.151, 8.286, 15.586], [8.32, 4.404, 14.257], [3.145, 7.776, 13.014], [3.474, 8.869, 15.917], [9.359, 9.291, 11.205], [1.342, 4.259, 15.42], [0.004, 9.657, 15.369], [10.483, 7.734, 14.876], [3.354, 5.29, 18.011], [1.249, 6.958, 16.207], [3.787, 1.476, 14.128], [9.908, 6.282, 13.459], [8.18, 0.38, 13.503]]}, "structure_after_r2SCAN": {"cell_angstrom": [10.5, 10.5, 29.0], "elements": "O O Si O O O O O O O Si O O O Si Si O O Si Si O O Si Si O O Si O Si Si O Si Si Si Si Si O Si Si O Si O Si O O O O O Si O O O O O O Si O O O O O O O Si O O Si O O O O O Hf O O Hf O O O O O Hf Hf Hf O Hf O O O O Hf O O O Hf O O Hf Hf O O O O O O O Hf O O O Hf Hf Hf O O O O O O O O Hf O O O Hf Hf Hf O Hf O Hf O O Hf O O O O Hf Hf Hf O O O Sc Tl Tl Tl O Tl O Sc O O Tl O Tl", "tags": "01011101001011010000100101111100011100000000010100001111011111011111100021121221221111222221221111221121121221112112212122112112122221121122122111111111111111", "positions_angstrom": [[8.918, 8.432, 8.471], [3.517, 10.323, 12.509], [9.775, 1.052, 7.237], [7.48, 10.104, 10.05], [0.161, 7.153, 10.808], [5.563, 0.919, 11.209], [4.837, 8.443, 8.069], [1.456, 5.36, 12.009], [6.283, 1.078, 8.685], [0.777, 1.049, 6.65], [6.676, 7.875, 12.12], [5.702, 6.305, 5.64], [1.112, 9.878, 10.338], [4.895, 6.482, 10.045], [7.134, 6.383, 6.513], [0.467, 0.775, 15.174], [3.78, 4.45, 5.386], [2.109, 9.531, 5.525], [1.842, 8.138, 6.366], [5.511, 2.351, 8.039], [7.36, 8.425, 13.46], [2.535, 3.349, 7.339], [4.111, 5.93, 6.036], [8.097, 3.934, 10.53], [6.579, 3.515, 7.816], [1.779, 1.329, 15.973], [0.664, 0.924, 9.957], [4.101, 4.709, 11.818], [0.396, 8.73, 11.328], [8.396, 8.8, 9.993], [4.159, 5.885, 7.66], [8.142, 3.76, 7.538], [2.794, 3.078, 8.908], [0.703, 2.338, 12.631], [2.555, 4.319, 11.48], [10.39, 5.894, 11.867], [8.94, 2.442, 6.938], [2.239, 0.499, 6.223], [9.228, 8.556, 6.88], [8.087, 7.658, 6.111], [5.133, 6.892, 8.503], [8.111, 5.044, 6.513], [3.501, 2.99, 6.075], [4.367, 2.756, 9.108], [4.866, 2.257, 6.565], [0.098, 1.738, 11.243], [2.849, 6.98, 5.717], [6.606, 4.534, 10.77], [3.508, 9.333, 8.398], [3.264, 0.193, 7.504], [6.653, 6.576, 8.055], [2.259, 8.384, 7.935], [7.574, 7.612, 10.757], [0.934, 8.627, 12.824], [2.241, 2.9, 12.223], [4.535, 10.132, 11.317], [0.204, 7.961, 6.423], [2.381, 4.291, 9.87], [7.771, 2.307, 10.703], [5.995, 6.415, 12.436], [5.467, 8.839, 11.652], [0.887, 1.068, 13.614], [8.663, 4.085, 9.049], [6.84, 1.047, 10.208], [3.766, 9.802, 9.913], [9.222, 4.798, 11.358], [5.408, 5.498, 11.236], [1.918, 1.776, 9.37], [10.404, 3.473, 13.372], [9.102, 10.183, 6.628], [2.8, 1.732, 5.292], [9.939, 0.973, 8.857], [10.569, 8.092, 22.966], [5.251, 10.538, 19.797], [3.694, 2.541, 17.726], [7.069, 2.844, 22.969], [1.829, 5.311, 19.695], [1.822, 4.137, 23.341], [3.569, 1.368, 21.579], [5.281, 7.982, 19.42], [10.567, 9.343, 21.383], [3.569, 2.842, 22.967], [5.324, 1.372, 18.182], [10.651, 9.381, 19.269], [8.916, 7.094, 15.788], [8.867, 6.359, 17.652], [8.819, 1.698, 23.393], [3.569, 6.619, 21.581], [7.07, 6.618, 21.581], [8.817, 9.387, 23.341], [8.819, 5.506, 21.868], [8.779, 10.133, 19.712], [10.57, 6.621, 21.577], [1.818, 1.696, 23.391], [2.031, 1.251, 17.936], [7.51, 7.739, 18.164], [6.951, 2.415, 17.466], [10.515, 3.996, 19.281], [3.569, 8.093, 22.968], [5.319, 1.696, 23.392], [1.896, 0.067, 19.703], [5.701, 7.479, 16.143], [10.568, 1.37, 21.58], [8.998, 2.754, 18.86], [10.268, 7.706, 18.242], [5.32, 6.946, 23.393], [5.314, 6.596, 17.905], [7.068, 9.342, 21.384], [10.568, 4.093, 21.386], [6.8, 10.46, 17.841], [6.945, 9.214, 19.333], [8.556, 1.033, 17.21], [7.07, 8.091, 22.968], [1.828, 8.083, 19.458], [7.053, 5.221, 17.626], [5.315, 4.137, 23.342], [8.816, 4.138, 23.343], [3.506, 7.795, 17.685], [7.069, 1.369, 21.581], [5.424, 2.782, 19.562], [8.821, 6.946, 23.393], [5.319, 0.256, 21.868], [10.616, 5.128, 17.607], [9.694, 1.697, 15.686], [3.569, 4.093, 21.383], [3.598, 4.004, 19.196], [7.158, 3.856, 19.095], [1.818, 0.257, 21.866], [5.325, 5.262, 19.657], [5.319, 5.507, 21.869], [5.318, 9.387, 23.341], [8.818, 0.258, 21.868], [7.069, 4.092, 21.385], [3.675, 10.496, 17.752], [3.571, 9.11, 19.278], [1.817, 9.387, 23.339], [10.543, 0.381, 17.902], [8.808, 5.275, 19.673], [3.569, 9.341, 21.384], [10.569, 2.842, 22.969], [1.768, 6.658, 17.953], [1.818, 5.507, 21.869], [1.818, 6.946, 23.393], [1.643, 2.829, 19.108], [7.958, 10.229, 15.747], [7.357, 8.362, 15.506], [8.396, 4.533, 14.21], [3.181, 7.714, 12.881], [3.689, 8.95, 15.626], [9.398, 9.299, 11.174], [1.658, 4.42, 15.16], [0.213, 9.7, 15.295], [10.632, 7.81, 14.695], [3.568, 5.341, 17.707], [1.47, 6.993, 15.931], [3.882, 1.566, 14.008], [9.946, 6.359, 13.334], [8.203, 0.502, 13.42]]}, "run_times": ["melt and quench of 2 cells with the learned potential PET-MAD, 64 runs (158 atoms): 2,250 to 5,019 s each on 4 vCPUs (AMD EPYC, Intel Xeon).", "r²SCAN relaxation, 125 runs (158 atoms): 89 to 966 s each on 16 vCPUs (AMD EPYC, Intel Xeon).", "HSE06 single point, 4 runs (158 atoms): 521 to 695 s each on 16 vCPUs (AMD EPYC, Intel Xeon)."]}